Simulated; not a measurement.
{"formula": "AgCuScF6", "space_group": "C2/c", "property": "relaxed structure and formation energy", "method": {"name": "r²SCAN+U (U = 3 eV on Cu)", "program": "dft", "known_error": "On oxides, oxysalts and halides of mono- and divalent Cu in our tests, each left out of the fit of its elements' energies, it missed measured formation enthalpies by 0.02 eV per atom on average. Its competing phases and elements may have used any of our builds. Put on one zero, their energies agreed within 0.13 meV per atom in nine of ten, but about one magnetic run in fifty ended in another state."}, "notes": ["A learned potential took the relaxation's first steps, and DFT finished it. No distortion of lower symmetry was looked for, except any that an order of spins or orbitals brings, so the crystal may be unstable against one.", "The hull is built from a list of measured and predicted phases of these elements, in the same method. Most of those were relaxed by a learned potential and then loosely by DFT, which in a few left the potential's cell as it was.", "The energies of the metals with a U, and of O₂, F₂ and Cl₂, each have a shift that is fitted to measured formation enthalpies.", "A label such as F1 counts that element's sites, in the structure's order.", "The formation energy is relative to fcc Ag, Cu's fitted energy, hcp Sc (ferromagnetic in r²SCAN, unlike the real metal; the moments lower that metal by about 40 meV per Sc atom) and F₂'s fitted energy.", "Our list of phases has no other structure of this formula, so none was compared.", "In our tests on five chlorides and bromides, the gap in r²SCAN with a U was up to 1.5 eV too narrow. We have tested no fluoride, whose gap may be several eV too narrow.", "r²SCAN+U can choose the wrong magnetic order, or give one to a crystal that really has none.", "Where Cu is beyond divalent, the gap and the moments can be false: r²SCAN with a U gave both to LaCuO₃, whose films are paramagnetic metals (Wang et al., arXiv:2504.07369, 2025).", "With a U, an order of the d orbitals can distort a crystal far more than it really does."], "caution": "Some of these results are doubtful; see the notes after them.", "structure": {"cell": {"a": 5.584, "b": 9.162, "c": 10.094, "beta": 91.2}, "sites": [["Ag", "4a", 0, 0, 0], ["Cu", "4e", 0, 0.3329, 0.25], ["Sc", "4e", 0, 0.6706, 0.25], ["F", "8f", 0.128, 0.4924, 0.3548], ["F", "8f", 0.1615, 0.1872, 0.868], ["F", "8f", 0.1825, 0.1864, 0.3473]], "relaxed_in": "r²SCAN+U (U = 3 eV on Cu)", "before_relaxation": {"source": "a calculated one from the Alexandria database", "space_group": "P-31c", "cell": {"a": 5.477, "c": 10.175}, "sites": [["Ag", "2b", 0, 0, 0], ["Cu", "2c", "1/3", "2/3", 0.25], ["Sc", "2d", "2/3", "1/3", 0.25], ["F", "12i", 0.0036, 0.3671, 0.6424]]}}, "values": {"formation_energy_eV_per_atom": -2.735, "energy_above_hull_meV_per_atom": 56, "band_gap_eV": 1.47, "gap_is_direct": false, "least_direct_gap_eV": 1.52, "density_g_per_cm3": 4.25, "volume_Å3_per_atom": 14.34, "magnetic_order": "ferromagnetic", "kind_of_order_is_decided_in_this_method": false, "net_moment_μB_per_formula_unit": 1.0, "dimensions_of_bonding": 3, "is_polar": false, "nearest_neighbours_Å": {"Cu–F": 1.93, "Sc–F": 1.97, "Ag–F": 2.36}, "neighbours": {"Ag": "6 F (2 at 2.36, 2 at 2.52 and 2 at 2.53 Å) [AgF₆ octahedron]", "Cu": "6 F (2 at 1.93, 2 at 1.94 and 2 at 2.26 Å) [CuF₆ octahedron, uneven bonds, angles 77 to 96°]", "Sc": "6 F (2 at 1.97, 2 at 2.05 and 2 at 2.06 Å) [ScF₆ octahedron, angles 76 to 97°]", "F1": "1 Cu at 1.93 Å, 1 Sc at 2.06 Å (Cu–F–Sc 101°) and 1 Ag at 2.52 Å", "F2": "1 Sc at 1.97 Å, 1 Cu at 2.26 Å and 1 Ag at 2.36 Å", "F3": "1 Cu at 1.94 Å, 1 Sc at 2.05 Å (Cu–F–Sc 105°) and 1 Ag at 2.53 Å"}, "shortest_distances_of_other_pairs_Å": {"Cu–Sc": 3.09, "Ag–Sc": 3.93, "Ag–Cu": 3.96}, "lowest_mixture_of_other_formulas": [{"formula": "AgCuF3", "space_group": "P-1", "share_of_atoms": 0.556, "formation_energy_eV_per_atom": -1.607, "structure_is_from": "the Materials Project"}, {"formula": "ScF3", "space_group": "Pm-3m", "share_of_atoms": 0.444, "formation_energy_eV_per_atom": -4.272, "structure_is_from": "the Materials Project"}], "energy_above_that_mixture_meV_per_atom": 56}, "notes_on_the_results": {"notes": ["Another state ties with parallel spins, which are shown by convention.", "The lowest orders that were compared lie within 1 meV per magnetic atom of each other, so in this method the crystal would order only below about 10 K, if at all, unless other pairs of spins couple more strongly.", "The crystal's relaxation began in space group P-31c with 18 atoms in the primitive cell, and didn't keep that symmetry.", "Through its 6 F, Ag shares corners with 6 Cu and 6 Sc. Through its 6 F, Cu shares edges with 3 Sc, and corners with 6 Ag. Through its 6 F, Sc shares edges with 3 Cu, and corners with 6 Ag.", "The magnetic order is undecided, since the lowest states are too close to rank with confidence.", "Occupations of the d shells' natural orbitals, out of 1 for each spin, with U = 3 eV on Cu: Cu, majority 1.00 × 2, 0.99 × 3 and minority 1.00 × 3, 0.99, 0.21.", "The electrons with a U may settle in several states, and this is the lowest that a search found in this cell. The orbitals with a U have less symmetry than the starting structure, and the atoms were free to follow.", "The band gap runs from the top of the valence bands at the zone-boundary point k = (0, 1, 0) in the majority spin to the bottom of the conduction bands at the zone-boundary point k = (0.5, 0.5, −0.5) in the other. The least direct gap within one spin lies at a point near k = (0.46, 0, 0.47). Here k is in the reciprocal axes of the conventional cell."]}, "run_times": {"relaxation_and_ground_state": ["The learned potential PET-MAD, first guess at the structure, which DFT may not use (18 atoms): 11 s on 4 vCPUs (Intel Xeon).", "r²SCAN+U single point (18 atoms, 48 k-points, spin-polarised): 39 s on 4 vCPUs (AMD EPYC).", "r²SCAN+U search for the lowest filling of the orbitals, 3 runs (18 atoms, 12 k-points, spin-polarised, light settings): 18 s to 3.9 min each on 4 vCPUs (AMD EPYC), summing to 7.0 min.", "r²SCAN+U single point, 15 runs (18 atoms): from 14 s (45 k-points, light settings) to 57 s (48 k-points, spin-polarised) on 4 vCPUs (AMD EPYC), summing to 7.5 min.", "r²SCAN+U single point, 11 runs (spin-polarised): from 11 s (18 atoms, 64 k-points, light settings) to 35 s (18 atoms, 168 k-points) on 16 vCPUs (AMD EPYC), summing to 3.9 min.", "r²SCAN+U relaxation, 3 runs (18 atoms, spin-polarised): from 19 s (75 k-points, 7 steps) to 30 s (45 k-points, 9 steps) on 16 vCPUs (AMD EPYC), summing to 79 s.", "r²SCAN+U single point with band energies, 2 runs (18 atoms, 168 k-points, spin-polarised): 21 s (bands at 38 k-points) and 25 s (bands at 74 k-points) on 16 vCPUs (AMD EPYC).", "Together these used 2.6 vCPU-hours."]}}